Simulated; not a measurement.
{"formula": "CsSmS2", "space_group": "P6_3/mmc", "property": "Seebeck coefficient against doping and temperature", "of": {"carriers": "holes"}, "method": {"name": "Boltzmann equation at a constant relaxation time, on HSE06's bands without spin–orbit coupling, as our own script fitted them to its levels and r²SCAN's", "program": "Our DFT code and BoltzTraP2 26.3.1", "known_error": "In our only tests with gaps over 1 eV in r²SCAN, on three oxides and TiCoSb, whose gaps reach 2.2 eV, it fell short of all 14 measured coefficients, typically by a third. Those tests were with spin–orbit coupling. Our checks add no k-points between the lines that a note describes, so a value can occasionally be off by several times what they show, above all where many bands cross near an edge, as in a supercell."}, "notes": ["Each mass is that of one parabolic band with as many holes and the same conductivity or Seebeck coefficient.", "The values without an axis are for grains of all orientations side by side.", "While one sign of carrier conducts, the coefficient depends on how the relaxation time changes with energy, and not on its length. The second set of values has scattering in proportion to the density of states, which in doped crystals missed measurements by more, nearly always falling short, and sometimes had the wrong sign.", "Doping only moves the Fermi level in the static crystal's bands, which is crude at 10²¹ per cm³. Phonon drag and polarons are left out, and whether the crystal can be so doped or so heated isn't calculated.", "The remaining notes are on the crystal's structure and ground state.", "Sm is calculated as trivalent, with its 4f electrons held in the core, so their moment and levels are left out. Its PAW file is pslibrary's, regenerated with an added f projector that was set by agreement with VASP.", "Sm's empty 4f level may really lie below the conduction band, and narrow the gap.", "The gap in r²SCAN+rVV10 is usually too narrow, unless a real 4f level lies inside it."], "caution": "Some of these results are doubtful; see the notes after them.", "values": {"net_doping_per_cm3": [1e+18, 1e+19, 1e+20, 1e+21], "seebeck_coefficient_microvolt_per_K": {"300 K": [632, 434, 238, 74], "600 K": [715, 517, 320, 141], "900 K": [773, 575, 378, 192]}, "seebeck_coefficient_with_scattering_by_density_of_states_microvolt_per_K": {"300 K": [602, 403, 206, 32], "600 K": [668, 470, 272, 89], "900 K": [719, 520, 323, 137]}, "seebeck_coefficient_by_axis_microvolt_per_K": {"a": {"300 K": [629, 431, 234, 70], "600 K": [711, 512, 316, 138], "900 K": [770, 572, 375, 191]}, "c": {"300 K": [null, null, null, null], "600 K": [null, null, null, null], "900 K": [null, null, null, null]}}, "conductivity_over_relaxation_time_1e18_per_ohm_m_s": {"300 K": [0.021, 0.21, 2.1, 16], "600 K": [0.017, 0.17, 1.6, 14], "900 K": [0.014, 0.14, 1.4, 12]}, "conductivity_over_relaxation_time_by_axis_1e18_per_ohm_m_s": {"a": {"300 K": [0.03, 0.3, 3.0, 22], "600 K": [0.023, 0.23, 2.3, 19], "900 K": [0.019, 0.19, 1.9, 17]}, "c": {"300 K": [null, null, null, null], "600 K": [null, null, null, null], "900 K": [null, null, null, null]}}, "fermi_level_below_the_valence_band_top_eV": {"300 K": [-0.13, -0.07, -0.01, 0.1], "600 K": [-0.32, -0.2, -0.08, 0.07], "900 K": [-0.53, -0.35, -0.17, 0.03]}, "conductivity_mass_in_electron_masses": {"300 K": [1.3, 1.3, 1.4, 1.8], "600 K": [1.7, 1.7, 1.7, 2.0], "900 K": [2.0, 2.0, 2.1, 2.3]}, "seebeck_mass_in_electron_masses": {"300 K": [2.9, 2.9, 2.8, 2.6], "600 K": [2.8, 2.8, 2.8, 2.8], "900 K": [2.9, 2.9, 2.9, 3.0]}, "highest_power_factor_over_relaxation_time_1e10_W_per_m_K2_s": {"300 K": 13, "600 K": 28, "900 K": 45}, "doping_at_that_power_factor_per_cm3": {"300 K": 2e+20, "600 K": 7e+20, "900 K": 1e+21}, "seebeck_coefficient_at_that_power_factor_microvolt_per_K": {"300 K": 166, "600 K": 162, "900 K": 192}, "gap_of_these_bands_eV": 3.06}, "structure": {"cell": {"a": 4.144, "c": 16.063}, "sites": [["Cs", "2c", "1/3", "2/3", 0.25], ["Sm", "2a", 0, 0, 0], ["S", "4f", "1/3", "2/3", 0.5934]], "relaxed_in": "r²SCAN+rVV10", "starting_structure": "a calculated one from the Open Quantum Materials Database"}, "ground_state": {"method": "r²SCAN+rVV10", "program": "our DFT code", "energy_above_hull_meV_per_atom": 0, "magnetic_order_without_4f_moments": "none"}, "notes_on_the_results": {"notes": ["The bands are r²SCAN's, corrected by a fit to HSE06's own levels at 58 k-points. Near the edges the fit misses a point that is left out of it by about 1 meV, on average.", "The bands have a gap of 3.06 eV, against a gap of 2.52 eV in r²SCAN. The 4f electrons of Sm are held in the core. That leaves out their moments, which would scatter the carriers, and their levels, which may lie in the gap and trap them.", "These bands leave out spin–orbit coupling, which our DFT code can't give with the PAW files that we made to hold 4f in the core. It would change the coefficient wherever it splits or moves a band's edge. In VASP's r²SCAN, the bands have a gap of 2.47 eV with it, and a gap of 2.53 eV without.", "The sums count the calculated bands' states within 1.2 eV of the band edges, with BoltzTraP2's limit on the Fermi function's argument (fd._FD_XMAX) set to 60. For the second set, our script finds the mean squared velocity at each energy in bins of 0.005 meV, on up to eight randomly shifted k-meshes.", "BoltzTraP2 interpolated the bands from 175 k-points that symmetry leaves distinct, and misses further points near the edges by about 6 meV. The crystal's lattice planes lie up to 16.1 Å apart, so each k-point near a band edge was put on a line of 12 across the zone, at right angles to those planes. As a check, the sums were repeated with lines of half as many, and with a Fourier series that is smoother from one line to the next, each time with other random shifts. That changes the given tables of Seebeck coefficients and conductivities by 4% or less, with a coefficient's size taken as at least 86 μV/K and at most 500. Any that it changes by over 5%, or doesn't give, is null, as is an axis's coefficient wherever its conductivity is. So is any mass or power factor that rests on one, or itself changes by over 10%, or whose best doping isn't settled.", "The highest power factor is sought among the dopings of 10¹⁷ to 10²¹ per cm³ that give the coefficient the carriers' own sign, and leave the Fermi level within 0.5 eV of the gap. At 900 K it is still rising at one of those limits."]}, "run_times": {"this_property": ["Our DFT code, r²SCAN single point, 2 runs (8 atoms): 10 s (243 k-points) and 11 s (72 k-points) on 4 vCPUs (Intel Xeon).", "Our DFT code, r²SCAN single point with band energies, 6 runs (8 atoms, 72 k-points): from 9 s (bands at 8 k-points) to 19 s (bands at 71 k-points) on 4 vCPUs (Intel Xeon), summing to 73 s.", "Gaussian-process model of a hybrid's correction to the bands, 3 runs: 1 to 2 s each on 4 vCPUs (AMD EPYC), summing to 5 s.", "Our DFT code, HSE06 single point with band energies, 2 runs (8 atoms, 50 k-points, light settings): 97 s (bands at 20 k-points) and 2.3 min (bands at 28 k-points) on 16 vCPUs (AMD EPYC).", "Our DFT code, r²SCAN single point with band energies (8 atoms, 72 k-points, bands at 114 k-points): 11 s on 16 vCPUs (Intel Xeon).", "BoltzTraP2, band interpolation and Boltzmann transport, 3 runs (8 atoms, 8 bands): from 11 s to 16 s (both of those: 175 irreducible k-points) on 4 vCPUs (AMD EPYC), summing to 41 s.", "Together these used 75 vCPU-minutes."]}}